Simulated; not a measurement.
{"formula": "K5UO5", "space_group": "C2/m", "property": "magnetic ground state among collinear orders", "method": {"name": "r²SCAN+U (U = 1 eV on uranium)", "program": "dft", "known_error": "On oxides and halides of Ce and uranium we have tested it on only two measured magnets, which are too few to give its error."}, "notes": ["The moments are spins alone, and a site's is that within a sphere whose radius is about 0.4 of its atom's shortest bond.", "A label such as O2 counts that element's sites, in the structure's order.", "The values with spin–orbit coupling rest on a further run, with no atom moved and the spins started along c. All the others leave it out. A small change in an actinide's spin doesn't show that the coupling matters little.", "The moments on uranium are the spins alone, without the orbital moment, which opposes the spin and is usually as large or larger. The real moments on uranium, and their order, may be quite different, or they may vanish.", "In our tests on UO₂, CeO₂ and CeF₃, the gap in r²SCAN+U was about 1 to 3 eV too narrow (against the measured gaps in Chen and Kaltsoyannis, J. Phys. Chem. C 126, 11426, 2022; Lukens et al., Chemical Science, 2023; and Itoh et al., Journal of Luminescence, 2009).", "With spin–orbit coupling a gap in r²SCAN+U is usually too narrow, so it needn't be nearer the real one than the gap without."], "caution": "Some of these results are doubtful; see the notes after them.", "values": {"magnetic_order": "antiferromagnetic", "kind_of_order_is_decided_in_this_method": true, "net_moment_μB_per_formula_unit": 0.0, "site_moments_μB": {"U": [0.89, -0.89], "O2": [0.04, -0.04], "O3": [0.03, -0.03]}, "with_spin_orbit": {"sizes_of_spin_moments_μB": {"U": 0.83}}, "without_it_on_the_same_k_points": {"sizes_of_spin_moments_μB": {"U": 0.89}}, "list_of_orders": [{"order": "the ground state's order (spins opposed in all of the U–U pairs at 4.98 Å, half at 6.64 Å and all at 7.29 Å)", "energy_meV_per_magnetic_atom": -1.1}, {"order": "spins opposed in all of the U–U pairs at 4.98 Å, half at 6.64 Å and none at 7.29 Å", "energy_meV_per_magnetic_atom": -1.1}, {"order": "spins opposed in none of the U–U pairs at 4.98 Å, none at 6.64 Å and all at 7.29 Å", "energy_meV_per_magnetic_atom": 0.0}, {"order": "parallel spins", "energy_meV_per_magnetic_atom": 0}]}, "structure": {"cell": {"a": 12.303, "b": 4.982, "c": 7.286, "beta": 109.49}, "sites": [["K", "2a", 0, 0, 0], ["K", "4i", 0.3036, 0, 0.1867], ["K", "4i", 0.3245, 0, 0.6545], ["U", "2c", 0, 0, 0.5], ["O", "2d", 0, 0.5, 0.5], ["O", "4i", 0.1257, 0, 0.363], ["O", "4i", 0.1322, 0, 0.7785]], "relaxed_in": "r²SCAN+U (U = 1 eV on uranium)", "starting_structure": "a guess, made by putting other elements into a known structure and scaling its cell"}, "ground_state": {"method": "r²SCAN+U", "program": "dft", "energy_above_hull_meV_per_atom": 26}, "notes_on_the_results": {"notes": ["By their coarse meshes of k-points, the list's energies can be several meV off.", "Spins are opposed in all of the U–U pairs at 4.98 Å and in half at 6.64 Å. The spins form alternating (1 1 −1) layers, 4.1 Å apart. The pairs that O bridges at over 140° are U–O–U at 4.98 Å (180°), all opposed.", "This is the lowest state found from seven collinear starts. The list's distances and energies, per U, are from rougher runs with fewer k-points, on the structure relaxed from parallel spins. With the full k-points, and relaxed only where that promised a gain, this state lies 1.1 meV per U below parallel spins. Relaxing this order promised next to no gain, so its structure is the one to which the parallel start relaxed. The list leaves out further states, from 0.0 up.", "The electrons with a U may settle in several states, and this is the lowest that a search found in this cell."]}}